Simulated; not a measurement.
{"formula": "ScPd2In4", "space_group": "P4/mmm", "property": "surface energy and work function", "of": {"face": "(1 0 0)", "terminations": ["PdIn2, with ScPdIn2 at 2.27 Å beneath it as cut", "ScPdIn2, with PdIn2 at 2.27 Å beneath it as cut"]}, "method": {"name": "r²SCAN on a slab", "program": "dft", "known_error": "In our r²SCAN tests, work functions were 0.2 eV too low on average and up to 0.7 (37 faces of 16 crystals), and five elements' mean surface energies within 21% of measurement; compounds' are untested."}, "notes": ["The surface stress is rough: in our test on one face of a metal, it went from 0.8 to 1.9 N/m with the mesh and the thickness.", "The slab's two sides differ, so its energy and stress are their means, and any pair of numbers is in the order of the terminations.", "The slab is bare and stoichiometric. A learned potential (PET-OMat) chose its cut and starting positions, from which r²SCAN relaxed it, with its middle held. A reconstruction may have been missed, and no other thickness was tried."], "structure": {"cell": {"a": 4.548, "c": 6.911}, "sites": [["Sc", "1a", 0, 0, 0], ["Pd", "1b", 0, 0, 0.5], ["Pd", "1c", 0.5, 0.5, 0], ["In", "4i", 0, 0.5, 0.2746]], "relaxed_in": "r²SCAN", "starting_structure": "a calculated one from the Alexandria database", "slab": {"atoms": 21, "thickness_A": 13.6, "surface_cell": {"a": 4.55, "b": 6.91, "gamma": 90.0}}}, "values": {"mean_surface_energy_J_per_m2": 0.96, "work_function_eV": [4.36, 4.09], "mean_tensile_surface_stress_averaged_over_directions_N_per_m": 1.5, "outer_atoms_move_out_from_slab_middle_A": [{"Pd": -0.39, "In": 0.18}, {"Sc": 0.06, "Pd": -0.09, "In": 0.06}]}, "ground_state": {"method": "r²SCAN", "program": "dft", "energy_above_hull_meV_per_atom": 19, "magnetic_order": "none"}, "notes_on_the_results": {"notes": ["The cut breaks 12.7 In–In (3.22 Å), 12.7 Pd–In (2.76 to 2.96 Å), 6.4 Sc–In (2.96 Å) and 6.4 Sc–Pd (3.22 Å) bonds per nm², for the two new faces together.", "Another cut of this face gives 1.04 J/m²."]}, "run_times": {"this_property": ["The learned potential PET-OMat, first guess at the structure, which DFT may not use (7 atoms): 14 s on 4 vCPUs (AMD EPYC).", "The learned potential PET-OMat, screening and relaxations of candidate slabs, 4 runs (at most 112 atoms): from 43 s (1 face) to 3.9 min (13 faces) on 16 vCPUs, summing to 7.5 min.", "r²SCAN relaxation in a fixed cell, 5 runs (cell with vacuum): from 20 s (28 atoms, 36 k-points, 5 steps) to 2.4 min (56 atoms, 24 k-points, 7 steps) on 16 vCPUs, summing to 6.3 min.", "r²SCAN single point, 6 runs: from 24 s (21 atoms, 96 k-points, cell with vacuum) to 3.4 min (56 atoms, 48 k-points, cell with vacuum) on 16 vCPUs, summing to 7.8 min.", "r²SCAN single point, 4 runs: from 19 s (14 atoms, 810 k-points) to 2.3 min (14 atoms, 720 k-points) on 4 vCPUs, summing to 4.4 min.", "Together these used 6.1 vCPU-hours.", "These runs were for 5 cuts of its faces together."]}}